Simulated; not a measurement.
{"formula": "SrZnTi2O6", "space_group": "C2/c", "property": "spin–orbit splittings at the band edges", "method": {"name": "r²SCAN with spin–orbit coupling", "program": "dft", "known_error": "In our tests on 11 semiconductors with no atom heavier than tellurium, r²SCAN's split-off energies were typically 5% under the measured ones (in Carrier and Wei, arXiv:cond-mat/0403409), while its gaps are usually too narrow, and its spin splittings have had only one test against measurement (Sakano et al., arXiv:1205.3005)."}, "notes": ["The bands, and so the gap, were made self-consistent with spin–orbit coupling, with no atom moved.", "The crystal has an inversion, which with time reversal keeps every level twofold, so no band's spins are split.", "Coordinates of k are in the reciprocal axes of the conventional cell.", "The remaining notes are on the crystal's structure and ground state.", "In a wide-gap oxide of Ti, V, Nb, Ta, Mo or W, the gap in r²SCAN is typically 0 to 15% below the measured edge of absorption, by our tests."], "structure": {"cell": {"a": 9.247, "b": 11.028, "c": 6.262, "beta": 114.74}, "sites": [["Sr", "4e", 0, 0.1061, 0.25], ["Zn", "4e", 0, 0.7973, 0.25], ["Ti", "8f", 0.146, 0.4212, 0.1734], ["O", "8f", 0.0958, 0.2713, 0.06], ["O", "8f", 0.1181, 0.4558, 0.4535], ["O", "8f", 0.1379, 0.0808, 0.6889]], "relaxed_in": "r²SCAN", "starting_structure": "a calculated one from the Alexandria database"}, "values": {"r²SCAN_gap_without_the_coupling_eV": 3.75, "r²SCAN_gap_with_the_coupling_eV": 3.75, "valence_top_at": "zone-boundary point k = (0, 1, 0)", "conduction_bottom_at": "near k = (0.12, 0.96, 0.12)", "valence_spin_splitting_meV": 0, "valence_spin_splitting_coefficient_α_eV_Å": 0, "conduction_spin_splitting_meV": 0, "conduction_spin_splitting_coefficient_α_eV_Å": 0}, "ground_state": {"method": "r²SCAN", "program": "dft", "energy_above_hull_meV_per_atom": 69, "magnetic_order": "none"}, "notes_on_the_results": {"notes": ["Without the coupling, neither edge is a threefold level that lies clear of the other bands, so no split-off energy is given."]}, "run_times": {"this_property": ["r²SCAN+SOC single point with band energies (20 atoms, 36 k-points, with a search for the band edges over many further k-points): 19 s on 16 vCPUs (AMD EPYC)."]}}